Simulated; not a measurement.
{"formula": "CaIrO3", "space_group": "R-3", "property": "electric field gradients and quadrupole couplings", "method": {"name": "r²SCAN", "program": "dft", "known_error": "These runs use the DFT code's usual PAW data, as the ground state did."}, "notes": ["The gradients are for atoms at rest. Vzz is the tensor's principal value of largest size. A coupling is the size of eQVzz/h, for the isotope's tabulated quadrupole moment Q (Stone, IAEA, INDC(NDS)-0833, 2021).", "Spin–orbit coupling is left out, which can move the gradients at and beside Ir. In our tests it moved some heavy elements' by next to nothing, and Bi's in Bi₂Se₃ by over half.", "The gradients are those of the magnetic state, whose order, uneven filling of the orbitals or slight distortion can give a site a gradient or an asymmetry that the structure's symmetry forbids. Where it makes a site's atoms differ, the largest is given. An NQR line leaves out the hyperfine field of that order, which would split it.", "The gradient at Ir depends on how its open d shell is filled, which spin–orbit coupling, left out here, can change. In our tests on four salts of Fe with nearly degenerate d orbitals, the splittings were mostly 1.6 to 3 times too large.", "The remaining notes are on the crystal's structure and ground state.", "Without a U, r²SCAN can turn an insulating oxide or halide with moments into a metal.", "The magnetic orders were compared without spin–orbit coupling, which is strong on Ir, and can change which is lowest.", "r²SCAN can give a metal moments that are too large, or that the real one lacks, and can choose the wrong order."], "caution": "Some of these results are doubtful; see the notes after them.", "values": {"sites": {"Ca": {"Vzz_1e21_V_per_m2": 0.86, "asymmetry": 0.0, "isotope": "43Ca", "quadrupole_coupling_size_MHz": 0.847, "highest_NQR_line_MHz": 0.181}, "Ir": {"Vzz_1e21_V_per_m2": -8.62, "asymmetry": 0.0, "Vzz_axis": "along c", "isotope": "191Ir", "quadrupole_coupling_size_MHz": 170, "highest_NQR_line_MHz": 85.1}, "O": {"Vzz_1e21_V_per_m2": -7.59, "asymmetry": 0.9, "isotope": "17O", "quadrupole_coupling_size_MHz": 4.7, "highest_NQR_line_MHz": 1.26}}}, "structure": {"cell": {"a": 5.456, "c": 14.7}, "sites": [["Ca", "6c", 0, 0, 0.1366], ["Ir", "6c", 0, 0, 0.3386], ["O", "18f", 0.014, 0.384, 0.9271]], "relaxed_in": "r²SCAN", "starting_structure": "a calculated one from the Open Quantum Materials Database"}, "ground_state": {"method": "r²SCAN", "program": "dft", "energy_above_hull_meV_per_atom": 110, "magnetic_order": "antiferromagnetic", "kind_of_order_is_decided_in_this_method": false}, "notes_on_the_results": {"notes": ["By Löwdin's projections in the DFT code, Ir's d orbitals hold 7.04 electrons, and dxy + dx²−y² − (dxz + dyz)/2 − dz² is −0.26, with z along the axis of Vzz. These counts move charge from anions to cations, so they compare only between sites with like neighbours, and to about 0.03 electron. A positive imbalance makes Vzz more positive, but uneven p orbitals, which aren't counted, often outweigh it.", "The gradient at Ir is less sure than the known error says.", "At Ca and O, a coarser mesh of k-points may change the gradient by up to a quarter, or by 0.04 × 10²¹ V/m² where it is small.", "Where the asymmetry is near 1, Vzz's sign and axis say little.", "The remaining notes are on the crystal's structure and ground state.", "The crystal lies 110 meV per atom above another structure of this formula, a measured one (COD 9010357) in space group Cmcm.", "The magnetic order is undecided, since the lowest states are too close to rank with confidence.", "The Ir ions lie on a symmetry axis and, by a rough count from the net moment, may have their d level partly filled, and no run started from a Jahn–Teller distortion that alternates from ion to ion. So r²SCAN could have missed a gap that needs such a distortion, or an order of the orbitals or charges.", "We don't give the band gap with spin–orbit coupling, which is in doubt."]}, "run_times": {"this_property": ["r²SCAN single point with electric field gradients (20 atoms, 864 k-points, spin-polarised): 74 s on 16 vCPUs (Intel Xeon).", "r²SCAN single point with electric field gradients on a coarser k-mesh as a check (20 atoms, 392 k-points, spin-polarised): 28 s on 16 vCPUs (Intel Xeon).", "r²SCAN single point (20 atoms, 392 k-points, spin-polarised): 24 s on 16 vCPUs (AMD EPYC).", "Together these used 34 vCPU-minutes."]}}